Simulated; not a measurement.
{"formula": "Pb5(PO4)3Cl", "space_group": "P6_3/m", "property": "relaxed structure and ground state", "method": {"name": "revPBE", "program": "dft", "in_general": "The crystal is relaxed with density functional theory in a plane-wave PAW code, using revPBE, a GGA functional, with spin. DFT starts from a learned potential's guess (PET-MAD or PET-OMat) where that lies near the starting structure, and from the starting structure too where the guess goes far. A few collinear magnetic orders are tried wherever a moment survives, and the relaxation keeps the starting symmetry unless such an order lowers it. All this is at 0 K, for perfectly ordered crystals, without zero-point energy, spin–orbit coupling, a Hubbard U or long-range dispersion forces.", "caveats": ["Spin–orbit coupling, which is left out, may narrow this gap. In our tests on 186 insulators with lead, pooled over methods from PBE and r²SCAN to hybrids and G₀W₀, it took 0.3 eV off the gap in the median, and up to 1.4."]}, "structure": {"cell": {"a": 10.379, "c": 7.478}, "sites": [["Pb", "4f", "1/3", "2/3", 0.0063], ["Pb", "6h", 0.2669, 0.0305, 0.25], ["P", "6h", 0.4152, 0.3816, 0.25], ["O", "6h", 0.1358, 0.6425, 0.25], ["O", "6h", 0.5326, 0.1249, 0.25], ["O", "12i", 0.0862, 0.3632, 0.5817], ["Cl", "2b", 0, 0, 0]], "relaxed_in": "revPBE", "starting_structure": "a measured one from the Crystallography Open Database", "before_relaxation": {"space_group": "P6_3/m", "cell": {"a": 10.002, "c": 7.341}, "sites": [["Pb", "4f", "1/3", "2/3", 0.0048], ["Pb", "6h", 0.2547, 0.006, 0.25], ["P", "6h", 0.4104, 0.3785, 0.25], ["O", "6h", 0.1437, 0.6554, 0.25], ["O", "6h", 0.5248, 0.1154, 0.25], ["O", "12i", 0.0866, 0.3616, 0.5802], ["Cl", "2b", 0, 0, 0]]}}, "values": {"volume_Å3_per_atom": 16.61, "density_g_per_cm3": 6.46, "formation_energy_eV_per_atom": -1.732, "band_gap_eV": 3.52, "least_direct_gap_eV": 3.68, "magnetic_order": "none"}, "measured": ["Measured at an unlisted temperature: a = 10.002 Å and c = 7.341 Å (Mills et al., American Mineralogist 97, 415, 2012; COD 9016900). The relaxed volume is 9.7% larger. In the measured cell, the relaxed fractional coordinates put every atom within 0.22 Å of its measured place."], "notes_on_the_results": {"notes": ["Relaxed Pb₅(PO₄)₃Cl: space group P6_3/m, 42 atoms in the primitive cell, 16.61 Å³ per atom, 6.46 g/cm³", "Neighbours: Pb1 has 9 O (3 at 2.66, 3 at 2.70 and 3 at 2.98 Å). Pb2 has 5 O (1 at 2.42, 2 at 2.56 and 2 at 2.79 Å) and 2 Cl at 3.22 Å. P has 4 O (1 at 1.55, 2 at 1.57 and 1 at 1.59 Å). O1 has 1 P at 1.55 Å and 2 Pb at 2.66 Å. O2 and O3 have 1 P at 1.57 to 1.59 Å and 3 Pb at 2.42 to 2.98 Å. Cl has 6 Pb at 3.22 Å. The shortest Pb–P distance is 3.17 Å and Pb–Pb 3.65 Å.", "Formation energy: −1.732 eV per atom, from fcc Pb (space group Fm-3m), black P (space group Cmce; measured enthalpies usually start from red P or else from white P, which lies higher), O₂ molecules and Cl₂ molecules.", "Magnetism: no moments survive from a start with parallel spins.", "Band gap (revPBE): 3.52 eV, indirect, from a point near k = (0, 0, 0.4) to Γ. The least direct gap is 3.68 eV, at Γ. Spin–orbit coupling, which is left out, may narrow this gap. In our tests on 186 insulators with lead, pooled over methods from PBE and r²SCAN to hybrids and G₀W₀, it took 0.3 eV off the gap in the median, and up to 1.4. Here k is in the reciprocal axes of the conventional cell."]}, "run_times": {"this_calculation": ["The learned potential PET-MAD, first guess at the structure, which DFT may not use (42 atoms): 20 s on 4 vCPUs (AMD EPYC).", "revPBE single point (42 atoms, 36 k-points, spin-polarised): 12 s on 16 vCPUs (AMD EPYC).", "revPBE relaxation, 2 runs (42 atoms): 10 s (80 k-points, 2 steps) and 19 s (36 k-points, 9 steps) on 16 vCPUs.", "revPBE single point with band energies, 2 runs (42 atoms, 3×3×3 k-mesh): 7 s (bands at 9 k-points) and 14 s (bands at 29 k-points) on 16 vCPUs (AMD EPYC).", "Together these used 18 vCPU-minutes."]}}